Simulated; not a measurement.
{"formula": "La(H2PO2)3·H2O", "space_group": "P-1", "property": "band gap", "method": {"name": "HSE06, without phonons or spin–orbit coupling, but for the values that name the coupling", "program": "dft"}, "notes": ["HSE06's band edges were sought on its k-mesh, at points where the ground state's bands lie at or near their edges, and where its own levels pointed to a narrower gap. So a place that symmetry doesn't fix is usually taken from those bands, and is only rough.", "Coordinates of k are in the reciprocal axes of the conventional cell."], "structure": {"cell": {"a": 7.145, "b": 7.957, "c": 8.731, "alpha": 109.88, "beta": 98.14, "gamma": 105.62}, "sites": [["La", "2i", 0.1554, 0.3156, 0.3743], ["H", "2i", 0.0575, 0.354, 0.8759], ["H", "2i", 0.1758, 0.9964, 0.5497], ["H", "2i", 0.1905, 0.792, 0.4672], ["H", "2i", 0.2276, 0.1691, 0.9146], ["H", "2i", 0.3537, 0.6525, 0.9204], ["H", "2i", 0.3702, 0.8848, 0.8314], ["H", "2i", 0.4486, 0.5672, 0.1255], ["H", "2i", 0.4529, 0.8622, 0.2522], ["P", "2i", 0.0345, 0.187, 0.9064], ["P", "2i", 0.3509, 0.6914, 0.7744], ["P", "2i", 0.4668, 0.7039, 0.2859], ["O", "2i", -0.0075, 0.221, 0.0774], ["O", "2i", 0.1353, 0.8692, 0.5502], ["O", "2i", 0.1167, 0.9783, 0.2432], ["O", "2i", 0.1485, 0.5703, 0.6482], ["O", "2i", 0.2865, 0.6322, 0.3477], ["O", "2i", 0.3252, 0.2419, 0.6037], ["O", "2i", 0.4712, 0.3391, 0.291]], "relaxed_in": "r²SCAN+rVV10", "starting_structure": "a calculated one from the Materials Project"}, "values": {"band_gap_eV": 6.89, "gap_type": "indirect, but nearly direct", "valence_top_at": "near k = (0.15, −0.29, 0.06)", "conduction_bottom_at": "Γ", "least_direct_gap_eV": 6.91, "least_direct_gap_at": "Γ", "band_gap_with_spin_orbit_eV": 6.87}, "ground_state": {"method": "r²SCAN+rVV10", "program": "dft", "energy_above_hull_meV_per_atom": 54, "band_gap_eV": 5.74, "magnetic_order": "none"}, "notes_on_the_results": {"notes": ["At their nearest, the two edges' k-points lie 0.24 Å⁻¹ apart.", "The gap with spin–orbit coupling is HSE06's, less the 0.02 eV that the coupling takes from the gap in r²SCAN on this structure."], "on_the_method": {"known_error": "In our tests on 19 crystals other than halides to which it gave over 6 eV, HSE06 missed the measured gap, mostly an edge of absorption, by 0.65 eV on average, and was usually too narrow."}}, "run_times": {"this_property": ["HSE06 single point with band energies (38 atoms, 12 k-points, bands at 7 k-points): 42 s on 16 vCPUs (AMD EPYC).", "r²SCAN single point, 2 runs (38 atoms): 8 s (36 k-points) and 18 s (96 k-points) on 16 vCPUs (AMD EPYC).", "r²SCAN single point with band energies, 2 runs (38 atoms, 36 k-points): 13 s (bands at 31 k-points) and 26 s (bands at 124 k-points) on 16 vCPUs (AMD EPYC).", "r²SCAN+SOC single point with band energies (38 atoms, 36 k-points, with a search for the band edges over many further k-points): 32 s on 16 vCPUs (AMD EPYC).", "Together these used 37 vCPU-minutes.", "Of these, the runs added for a study of the band edges with spin–orbit coupling (methods run: r²SCAN, r²SCAN+SOC) used 26 vCPU-minutes.", "A calculation may also rest on runs that weren't added for it."]}}